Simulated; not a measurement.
{"formula": "HgGaTeCl", "space_group": "P3m1", "property": "spin–orbit splittings at the band edges", "method": {"name": "r²SCAN with spin–orbit coupling", "program": "dft", "known_error": "In our tests on 11 semiconductors with no atom heavier than tellurium, r²SCAN's split-off energies were typically 5% under the measured ones (in Carrier and Wei, arXiv:cond-mat/0403409), while its gaps are usually too narrow, and its spin splittings have had only one test against measurement (Sakano et al., arXiv:1205.3005)."}, "notes": ["The bands, and so the gap, were made self-consistent with spin–orbit coupling, with no atom moved.", "Coordinates of k are in the reciprocal axes of the conventional cell.", "The remaining notes are on the crystal's structure and ground state.", "The gap in r²SCAN+rVV10 is typically 20 to 30% too narrow, by our tests."], "caution": "The crystal's structure or ground state is in some doubt; see the notes after the results.", "values": {"r²SCAN_gap_without_the_coupling_eV": 1.95, "r²SCAN_gap_with_the_coupling_eV": 1.91, "valence_top_at": "H", "conduction_bottom_at": "near k = (0, 0.43, 0.15)", "valence_spin_splitting_meV": 2, "conduction_spin_splitting_meV": 75}, "structure": {"cell": {"a": 4.044, "c": 9.023}, "sites": [["Hg", "1a", 0, 0, 0], ["Ga", "1b", "1/3", "2/3", 0.4674], ["Te", "1c", "2/3", "1/3", 0.3321], ["Cl", "1b", "1/3", "2/3", 0.7054]], "relaxed_in": "r²SCAN+rVV10", "starting_structure": "a calculated one from the Alexandria database"}, "ground_state": {"method": "r²SCAN+rVV10", "program": "dft", "energy_above_hull_meV_per_atom": 105, "magnetic_order": "none"}, "notes_on_the_results": {"notes": ["Without the coupling, neither edge is a threefold level that lies clear of the other bands, so no split-off energy is given.", "Spins at the valence edge: the band's two branches lie 2.5 meV apart. The edge is a valley away from the k-points at which time reversal makes them meet, so it has no linear coefficient.", "Spins at the conduction edge: the band's two branches lie 75 meV apart. The edge lies 0.164 Å⁻¹ from M, where time reversal makes them meet, and 70 meV lower than the band there. Near M they part by 2αk, with α of 0.75 eV Å along [0 1 0], 0.35 roughly along [2 1 1], and next to nothing at right angles to both. But the edge lies in a direction in which they part far less, so it has been moved by something else, and no linear coefficient describes it.", "The remaining notes are on the crystal's structure and ground state.", "The crystal's relaxation moved far from the starting structure.", "The crystal's relaxation began in space group Cm with 4 atoms in the primitive cell, and ended within 0.03 Å of the higher symmetry of space group P3m1."]}, "run_times": {"this_property": ["r²SCAN single point, 2 runs (4 atoms): 9 s (72 k-points) and 15 s (288 k-points) on 4 vCPUs (Intel Xeon).", "r²SCAN single point with band energies, 4 runs (4 atoms, 72 k-points): from 14 s (bands at 43 k-points) to 20 s (bands at 94 k-points) on 4 vCPUs (Intel Xeon), summing to 70 s.", "r²SCAN+SOC single point with band energies (4 atoms, 72 k-points, with a search for the band edges over many further k-points): 27 s on 16 vCPUs (Intel Xeon).", "Together these used 13 vCPU-minutes."]}}